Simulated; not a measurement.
{"formula": "Hf2Pd2Cu2InAl", "space_group": "P-4m2", "property": "plasma frequency and Fermi velocity", "method": {"name": "r²SCAN", "program": "The DFT code and BoltzTraP2 26.3.1", "known_error": "In our tests on 28 metals, its plasma frequencies missed the measured ones by 13% in the median and were mostly too high, most of all in the magnets Fe and FeSn, at 1.7 and 2.6 times the measured."}, "notes": ["BoltzTraP2 interpolated the bands from 165 irreducible k-points. The sums over the Fermi surface are at 300 K, without spin–orbit coupling. The plasma frequency is Drude's, unscreened. All electrons are taken to have one mean free path λ, which isn't calculated. Correlations that make electrons heavier are left out."], "structure": {"cell": {"a": 4.483, "c": 6.437}, "sites": [["Hf", "1a", 0, 0, 0], ["Hf", "1c", 0.5, 0.5, 0.5], ["Pd", "2g", 0, 0.5, 0.2663], ["Cu", "2g", 0, 0.5, 0.7357], ["In", "1b", 0.5, 0.5, 0], ["Al", "1d", 0, 0, 0.5]], "relaxed_in": "r²SCAN", "starting_structure": "a calculated one from the Open Quantum Materials Database"}, "values": {"plasma_frequency_eV": 4.03, "rms_fermi_velocity_1e5_m_per_s": 5.36, "resistivity_times_mean_free_path_1e-16_ohm_m2": 17.1, "lowest_plasma_frequency_eV": 3.79, "highest_plasma_frequency_eV": 4.14, "resistivity_times_mean_free_path_along_best_axis_1e-16_ohm_m2": 16.2, "resistivity_times_mean_free_path_along_worst_axis_1e-16_ohm_m2": 19.1}, "ground_state": {"method": "r²SCAN", "program": "dft", "energy_above_hull_meV_per_atom": 15, "magnetic_order": "none"}, "notes_on_the_results": {"notes": ["The plasma frequency is 4.14 eV in the ab plane and 3.79 along c, with a root mean square of 4.03. On their own k-mesh, these sums have 0.35 states per eV and atom at the Fermi level.", "The resistivity times λ is 16.2 × 10⁻¹⁶ Ω m² in the ab plane and 19.1 along c, with a harmonic mean of 17.1."]}, "run_times": {"this_property": ["r²SCAN single point with band energies, 2 runs (8 atoms, 360 k-points): 24 s (bands at 72 k-points) and 37 s (bands at 165 k-points) on 4 vCPUs (AMD EPYC).", "r²SCAN single point with band energies (8 atoms, 360 k-points, bands at 320 k-points): 20 s on 16 vCPUs (AMD EPYC).", "BoltzTraP2, band interpolation and Boltzmann transport, 2 runs (8 atoms, 5 bands): 6 s (72 irreducible k-points) and 6 s (165 irreducible k-points) on 4 vCPUs (Intel Xeon).", "Together these used 10 vCPU-minutes."]}}